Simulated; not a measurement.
{"formula": "NaPbNpCl6", "space_group": "P-31c", "property": "effective masses", "method": {"name": "r²SCAN+rVV10 without spin–orbit coupling or phonons, as the bare bands' conductivity masses, averaged over each edge's carriers at 300 K", "program": "The DFT code and BoltzTraP2 26.3.1"}, "notes": ["A carrier's mass is the harmonic mean over directions.", "The distance to the next band is the least at one k-point, among the states within 0.1 eV of the edge.", "The masses are averaged over magnetic domains.", "The moments are held in their order, which a real crystal may have lost at 300 K. Another order, even of nearly the same energy, can halve or double a heavy mass.", "Values are capped at 50 mₑ. A heavier mass is only rough, and the interpolation's noise can make it far too light.", "In reality an actinide's 5f bands are much changed by spin–orbit coupling and by correlation, which are left out, so the figures for any edge that is made of them are only a rough guide.", "The remaining notes are on the crystal's structure and ground state.", "A partly filled 5f shell has several states in r²SCAN, and a calculation can end in one that is up to 0.1 eV per atom above the lowest, with another gap and another ranking of the magnetic orders.", "The ground state's moments on neptunium are the spins alone, without the orbital moments that spin–orbit coupling brings. The real moments on neptunium, and their order, may be quite different, or they may vanish.", "r²SCAN puts the filled 5f levels of neptunium too high and the empty ones too low, so the real gap may be much wider than r²SCAN's, as it was by 1.5 to 2 eV in our tests of three dioxides.", "With spin–orbit coupling a gap in r²SCAN+rVV10 is usually too narrow, so it needn't be nearer the real one than the gap without.", "r²SCAN+rVV10 can choose the wrong magnetic order, or give one to a crystal that really has none."], "caution": "Some of these results are doubtful; see the notes after them.", "structure": {"cell": {"a": 7.2, "c": 11.774}, "sites": [["Na", "2b", 0, 0, 0], ["Pb", "2c", "1/3", "2/3", 0.25], ["Np", "2d", "2/3", "1/3", 0.25], ["Cl", "12i", 0.0151, 0.3452, 0.6227]], "relaxed_in": "r²SCAN+rVV10", "starting_structure": "a calculated one from the Alexandria database"}, "values": {"electron_mass_mₑ": "over 50", "electron_masses_by_direction_mₑ": {"in the ab plane": "over 50", "along c": "over 50"}, "electron_density_of_states_mass_mₑ": 18, "effective_density_of_conduction_states_at_300_K_per_cm3": 1.9e+21, "distance_to_the_next_conduction_band_of_its_spin_eV": 0.0, "hole_mass_mₑ": "over 50", "hole_masses_by_direction_mₑ": {"in the ab plane": "over 50", "along c": "over 50"}, "hole_density_of_states_mass_mₑ": 20, "effective_density_of_valence_states_at_300_K_per_cm3": 2.3e+21, "distance_to_the_next_valence_band_of_its_spin_eV": 0.0}, "ground_state": {"method": "r²SCAN+rVV10", "program": "dft", "energy_above_hull_meV_per_atom": 86, "magnetic_order": "antiferromagnetic"}, "notes_on_the_results": {"notes": ["Electrons: 200 mₑ in the ab plane and 77 along c, with a harmonic mean of 130. Their density-of-states mass, with all bands and valleys, is 17.9 mₑ. At the edge's own wavevector, the next band of its spin lies 0.03 eV higher. Among the states within 0.1 eV of the edge, that vertical distance falls to zero.", "Holes: 180 mₑ in the ab plane and 630 along c, with a harmonic mean of 240. Their density-of-states mass, with all bands and valleys, is 20.5 mₑ. At the edge's own wavevector, the next band of its spin lies 0.01 eV lower. Among the states within 0.1 eV of the edge, that vertical distance falls to zero.", "The gap of these bands, 1.88 eV, is well under HSE06's, 3.72, so their edges may be other states than the real ones, or have other shapes.", "The magnetic cell is twice as large as the crystal's primitive cell. That folds the bands, so the next band can be the same one, brought from another wavevector.", "The interpolation failed our checks on a uniform k-mesh of 54 points, so these masses are from one of 400, with any finer points near the band edges.", "The remaining notes are on the crystal's structure and ground state.", "In its magnetic order, a distortion strains the crystal by up to 0.5% and shifts atoms by up to 0.02 Å, which is averaged out in the structure that is given.", "The ground state's band edges weren't searched for again with spin–orbit coupling, so its gap with that may be too wide."], "on_the_method": {"known_error": "We have no test on magnets or on bands as narrow as its electrons' and holes', whose masses depend strongly on the functional, and whose real carriers often hop as small polarons."}}, "run_times": {"this_property": ["r²SCAN+rVV10 single point with band energies, 12 runs (36 atoms, 45 k-points, spin-polarised): from 5.2 min (bands at 20 k-points) to 26 min (bands at 320 k-points) on 16 vCPUs (Intel Xeon), summing to 2.8 h.", "BoltzTraP2, band interpolation and Boltzmann transport, 3 runs (36 atoms, 28 bands): from 3 s (20 irreducible k-points) to 6 s (65 irreducible k-points) on 4 vCPUs (AMD EPYC), summing to 13 s.", "Together these used 44 vCPU-hours."]}}